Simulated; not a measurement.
{"formula": "In2SnTe2", "space_group": "C2/m", "property": "plasma frequency and Fermi velocity", "method": {"name": "r²SCAN+rVV10", "program": "The DFT code and BoltzTraP2 26.3.1", "known_error": "In our tests on 28 metals, its plasma frequencies missed the measured ones by 13% in the median and were mostly too high, most of all in the magnets Fe and FeSn, at 1.7 and 2.6 times the measured."}, "caution": "Some of these results are doubtful; see the notes after them.", "values": {"plasma_frequency_eV": null, "rms_fermi_velocity_1e5_m_per_s": null, "resistivity_times_mean_free_path_1e-16_ohm_m2": null}, "structure": {"cell": {"a": 16.243, "b": 4.611, "c": 9.177, "beta": 106.69}, "sites": [["In", "4i", 0.0102, 0, 0.2581], ["In", "4i", 0.3493, 0, 0.678], ["Sn", "4i", 0.3484, 0, 0.1782], ["Te", "4i", 0.1577, 0, 0.5866], ["Te", "4i", 0.1607, 0, 0.0719]], "relaxed_in": "r²SCAN+rVV10", "starting_structure": "a calculated one from the Alexandria database"}, "ground_state": {"method": "r²SCAN+rVV10", "program": "dft", "energy_above_hull_meV_per_atom": 167, "magnetic_order": "none"}, "notes_on_the_results": {"notes": ["BoltzTraP2 interpolated the bands from 10621 irreducible k-points. The sums over the Fermi surface are at 300 K, without spin–orbit coupling. The plasma frequency is Drude's, unscreened. All electrons are taken to have one mean free path λ, which isn't calculated. Correlations that make electrons heavier are left out. The figures below failed a check, so they are only a guide, and aren't given as values.", "The plasma frequency is 0.57 eV normal to the bc plane, 0.55 along b and 0.32 along c, with a root mean square of 0.49. The root-mean-square velocity is 4.13 × 10⁵ m/s. On their own k-mesh, these sums have 0.018 states per eV and atom at the Fermi level.", "The resistivity times λ is 688 × 10⁻¹⁶ Ω m² normal to the bc plane, 718 along b and 1800 along c, with a harmonic mean of 882. A product of over 999 isn't given as a value, since it is only rough, and the k-mesh's noise can make it far too low.", "With under 0.02 states per eV and atom at the Fermi level the sums are unsure, since the k-meshes may miss or misjudge such small pockets of carriers.", "The remaining notes are on the crystal's structure and ground state.", "The ground state's bands, in r²SCAN+rVV10, touch or overlap only slightly, and that functional can close a real gap."]}, "run_times": {"this_property": ["r²SCAN+rVV10 single point with band energies, 16 runs (10 atoms, 80 k-points): from 10 s (bands at 64 k-points) to 94 s (bands at 1,870 k-points) on 16 vCPUs, summing to 13 min.", "BoltzTraP2, band interpolation and Boltzmann transport, 4 runs (10 atoms, 4 bands): from 3 s (64 irreducible k-points) to 8 s (1,411 irreducible k-points) on 4 vCPUs (AMD EPYC), summing to 17 s.", "BoltzTraP2, band interpolation and Boltzmann transport, 2 runs (10 atoms, 4 bands): 30 s (3,740 irreducible k-points) and 8.0 min (10,621 irreducible k-points) on 32 vCPUs (AMD EPYC).", "Together these used 8.1 vCPU-hours."]}}